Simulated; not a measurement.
{"formula": "V2GeC", "space_group": "P6_3/mmc", "property": "electric field gradients and quadrupole couplings", "method": {"name": "r²SCAN", "program": "dft", "known_error": "In our tests on 74 crystals, 83 quadrupole couplings of various elements lay typically 10% from the measured ones, and within 25% four times in five, though small ones can be far off."}, "notes": ["The gradients are for atoms at rest. Vzz is the tensor's principal value of largest size. A coupling is the size of eQVzz/h, for the isotope's tabulated quadrupole moment Q (Stone, IAEA, INDC(NDS)-0833, 2021)."], "caution": "Some of these results are doubtful; see the notes after them.", "structure": {"cell": {"a": 3.001, "c": 12.031}, "sites": [["V", "4f", "1/3", "2/3", 0.5888], ["Ge", "2c", "1/3", "2/3", 0.25], ["C", "2a", 0, 0, 0]], "relaxed_in": "r²SCAN", "starting_structure": "a calculated one from the Materials Project"}, "values": {"sites": {"V": {"Vzz_1e21_V_per_m2": 0.25, "asymmetry": 0.0, "Vzz_axis": "along c", "isotope": "51V", "quadrupole_coupling_size_MHz": 0.317, "highest_NQR_line_MHz": 0.068}, "Ge": {"Vzz_1e21_V_per_m2": -17.2, "asymmetry": 0.0, "isotope": "73Ge", "quadrupole_coupling_size_MHz": 81.3, "highest_NQR_line_MHz": 13.6}, "C": {"Vzz_1e21_V_per_m2": 0.06, "asymmetry": 0.0}}}, "ground_state": {"method": "r²SCAN", "program": "dft", "energy_above_hull_meV_per_atom": 0, "magnetic_order": "none"}, "notes_on_the_results": {"notes": ["By Löwdin's projections, V's d orbitals hold 3.93 electrons, and dxy + dx²−y² − (dxz + dyz)/2 − dz² is −0.05, with z along the axis of Vzz. These counts move charge from anions to cations, so they compare only between sites with like neighbours, and to about 0.03 electron. A positive imbalance makes Vzz more positive, but uneven p orbitals, which aren't counted, often outweigh it.", "At Ge and C, a coarser mesh of k-points may change the gradient by up to a quarter, or by 0.04 × 10²¹ V/m² where it is small."]}, "run_times": {"this_property": ["r²SCAN single point with electric field gradients (8 atoms, 5,103 k-points): 8 s on 16 vCPUs (AMD EPYC).", "r²SCAN single point with electric field gradients (8 atoms, 2,646 k-points): 9 s on 4 vCPUs (AMD EPYC).", "r²SCAN single point (8 atoms, 1,024 k-points): 10 s on 4 vCPUs (AMD EPYC).", "Together these used 3.4 vCPU-minutes."]}}